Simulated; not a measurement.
{"material": "amorphous W₅₀Nb₃₂Ni₁₈", "nominal_atomic_percent": {"Nb": 32.0, "Ni": 18.0, "W": 50.0}, "how_its_cells_were_made": "The learned potential PET-MAD-S 1.6 cooled 6 melts of about 100 atoms (starting temperature 2500 to 2900 K) at 20 to 23 K/ps, with its pressure corrected to DFT's, to 45% of their starting temperature, and then to 300 K in a few ps. VASP, in r²SCAN at one k-point, without spin, then relaxed each glass's atoms and volume at 0 K. So fast a quench leaves more disorder than a real glass has, and the composition may really crystallise or unmix.", "cell": "Number 4 of 6. One cell's values scatter about the glass's.", "atoms_in_the_cell": {"Nb": 32, "Ni": 18, "W": 50}, "structure": {"method": "A learned potential's quench, relaxed in r²SCAN by VASP.", "cubic_cell_side_angstrom": 11.69, "positions_angstrom": {"Nb": [[6.06, 9.61, 2.02], [0.45, 2.69, 9.81], [11.56, 8.42, 2.54], [9.34, 9.2, 5.26], [11.21, 0.11, 7.95], [4.22, 4.64, 3.96], [4.84, 4.05, 6.82], [7.28, 6.77, 1.83], [2.4, 6.98, 3.54], [8.69, 6.52, 9.62], [8.17, 1.96, 3.07], [3.7, 2.39, 2.23], [5.26, 9.03, 9.45], [6.25, 1.41, 7.67], [6.8, 3.96, 9.16], [8.57, 11.21, 10.09], [10.89, 2.62, 2.99], [9.04, 1.87, 8.98], [10.2, 1.23, 5.22], [7.45, 6.07, 6.8], [10.51, 11.36, 2.81], [9.7, 4.38, 5.18], [10.02, 6.89, 0.64], [8.14, 8.81, 8.03], [1.05, 7.46, 8.02], [4.22, 6.47, 8.05], [11.61, 5.85, 10.06], [11.47, 4.16, 0.78], [6.84, 5.27, 11.47], [2.94, 8.01, 6.01], [2.19, 0.36, 8.68], [8.97, 4.48, 2.06]], "Ni": [[1.09, 0.95, 6.04], [0.96, 9.79, 8.98], [0.55, 3.33, 5.03], [6.62, 10.85, 8.58], [10.89, 9.38, 7.25], [6.45, 1.27, 10.18], [6.32, 6.82, 9.38], [4.52, 0.16, 9.28], [2.91, 2.7, 4.96], [5.0, 3.18, 11.52], [8.13, 10.91, 3.78], [3.07, 8.92, 8.45], [4.56, 5.2, 10.24], [11.35, 10.64, 5.18], [3.94, 1.55, 6.93], [5.0, 6.41, 5.51], [10.95, 2.56, 7.1], [7.57, 1.01, 5.33]], "W": [[2.9, 9.99, 10.84], [0.13, 4.91, 7.1], [4.23, 10.69, 7.06], [5.14, 7.69, 0.03], [4.99, 7.12, 2.95], [10.32, 8.8, 9.64], [10.05, 1.48, 0.38], [1.32, 1.03, 3.6], [8.8, 8.98, 2.37], [1.32, 6.32, 1.11], [6.21, 3.83, 2.18], [5.55, 2.43, 4.77], [5.75, 1.13, 1.13], [2.24, 5.28, 5.75], [9.53, 4.32, 8.15], [4.0, 5.46, 1.19], [5.69, 8.41, 6.93], [5.52, 10.75, 11.3], [8.02, 11.44, 1.13], [1.78, 4.03, 2.81], [7.7, 2.57, 0.1], [1.04, 1.71, 1.04], [1.71, 9.87, 3.81], [9.24, 6.79, 3.94], [2.8, 7.01, 10.53], [3.53, 11.24, 1.96], [10.24, 9.99, 0.41], [6.99, 4.97, 4.38], [4.32, 9.42, 4.22], [11.53, 5.58, 3.44], [3.54, 0.21, 4.85], [1.84, 2.84, 7.3], [5.84, 0.2, 3.51], [1.66, 10.19, 6.53], [3.84, 2.73, 9.3], [2.97, 8.6, 1.44], [7.79, 8.75, 11.3], [7.77, 3.17, 6.38], [0.08, 11.49, 10.54], [0.65, 8.48, 11.28], [0.18, 7.77, 5.3], [10.12, 6.9, 7.26], [2.26, 4.88, 8.86], [1.07, 10.79, 1.19], [6.54, 10.57, 5.83], [2.4, 4.01, 11.45], [8.85, 11.31, 7.01], [9.47, 4.12, 10.78], [3.1, 1.1, 11.31], [6.92, 8.15, 4.46]]}}, "density": {"method": "The volume that VASP's r²SCAN gave after the learned potential's quench.", "known_error": "Against 31 measured amorphous metals it was 3% high on average, and its root-mean-square error in a change was 9%.", "g_per_cm3": 13.7}, "resistivity": {"method": "Calculated by the Kubo–Greenwood formula, in r²SCAN without spin, by our plane-wave PAW DFT code, at 500 eV on a shifted 3×3×3 mesh. The formula's delta function is broadened to a half-width of 0.1 eV at 1/e of its height. The conductivity is averaged over the axes. The structure is VASP's relaxed one, with no thermal motion, so the temperature enters only by the Fermi function. Spin–orbit coupling, localisation beyond the cell, and a real sample's impurities, voids and surfaces are left out.", "known_error": "It narrowly missed our bar on 93 measured amorphous metals with under 40% of Mn, Fe and Co. It was about 10% low on average, and the root-mean-square error of the logarithm was 26% (32% among films), against 53% for one constant. By a split made afterwards, the 71 that are based on transition metals give 21% against 28%, with 83% of clearly different pairs in the right order, where our bar is 85%. All ten that measure over 300 µΩ cm came out at 0.4 to 0.7 of that. Only one of the 93 held nitrogen, and none was a boride or phosphide of an early transition metal.", "at_300_k_microohm_cm": 128.0, "at_other_broadenings_microohm_cm": {"0.05 eV": 122.0, "0.2 eV": 128.0, "0.4 eV": 127.0}, "notes_on_the_results": {"cautions": ["Among the checked alloys that were calculated at 100 to 200 µΩ cm, one constant did as well as this method (22%), so a small difference from another such alloy may not be real."]}}, "density_of_states": {"method": "Our sums over the same levels, in r²SCAN without spin, by our plane-wave PAW DFT code, each broadened by exp(−x²/s²) with s = 0.15 eV, and counting both spins.", "known_error": "It wasn't checked against measurements. A measured Sommerfeld coefficient is larger than the bare one, by the electrons' coupling to vibrations and spins.", "at_the_fermi_level_per_ev_and_atom": 0.82}, "run_times": ["r²SCAN ground state and Kubo–Greenwood sums in our DFT code (100 atoms): 329 s on 16 vCPUs (AMD EPYC)."]}